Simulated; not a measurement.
{"formula": "HfO2", "space_group": "Fm-3m", "property": "large polarons", "method": {"name": "r²SCAN, by Fröhlich's model and Feynman's solution of it, from the band masses, the Born charges and the vibrations at Γ", "program": "dft", "known_error": "In our tests on six simple semiconductors and halides, the electrons' coupling lay within 20% of the value that follows from measurements in five (listed by Devreese, arXiv:cond-mat/0004497) and was half of it in CuCl (whose measured phonon we took from memory), and holes, edges of d or f bands and compounds of Pb, Bi or Po weren't tested."}, "notes": ["Spin–orbit coupling is left out. Where the edge is made of the p, d or f levels of Hf, it can change a mass severalfold, and the other values change with the mass.", "Masses are in electron masses, at the polar phonons' energy from each band edge, and α is the Fröhlich coupling. The model leaves out short-range forces, which can trap a carrier whatever its α.", "The remaining notes are on the crystal's structure and ground state.", "The gap in r²SCAN is typically 20 to 30% too narrow, by our tests."], "structure": {"cell": {"a": 5.058}, "sites": [["Hf", "4a", 0, 0, 0], ["O", "8c", 0.25, 0.25, 0.25]], "relaxed_in": "r²SCAN", "starting_structure": "a calculated one from the Materials Project"}, "values": {"electron_frohlich_coupling": 2.18, "electron_polaron_binding_meV": 177, "electron_polaron_mass_m_e": 1.4, "hole_frohlich_coupling": 2.38, "hole_polaron_binding_meV": 193, "hole_polaron_mass_m_e": 1.6, "mean_longitudinal_polar_phonon_meV": 79}, "ground_state": {"method": "r²SCAN", "program": "dft", "energy_above_hull_meV_per_atom": 81, "magnetic_order": "none"}, "notes_on_the_results": {"notes": ["ε∞ is 4.91 and ε₀ is 34.8, and 1/ε∞ − 1/ε₀, as a mean over directions, is 0.175. The longitudinal polar modes that screen most lie at about 79 meV.", "Electrons, at X: the conductivity mass is 0.89, and α uses ⟨√m⟩² = 0.90. Summed over the polar modes, α is 2.18, and with a mean phonon of 79 meV the length √(ħ/2mω) is 7.3 Å. The polaron is bound by 177 meV, and its mass is 1.4. Another valley at Γ, 0.12 eV further from the gap, is left out.", "Holes, at X: the conductivity mass is 0.73, and α uses ⟨√m⟩² = 1.1. Summed over the polar modes, α is 2.38, and with a mean phonon of 79 meV the length √(ħ/2mω) is 6.7 Å. The polaron is bound by 193 meV, and its mass is 1.6. With the band's anisotropy, the coupling is taken to add to the polaron's mass as α = 3.46 would in a round band. By direction and band, the masses run from about 0.29 to 3.2 or more, so one mass stands for them only roughly.", "The remaining notes are on the crystal's structure and ground state.", "The crystal lies 81 meV per atom above another structure of this formula, a measured one (COD 1528988) in space group P2_1/c."]}, "run_times": {"this_property": ["r²SCAN DFPT Γ-point phonons, permittivity and Born charges with their ground state (3 atoms, 7×7×7 k-mesh, 7×7×7 k-mesh for the density and further k-points of its own for the field's response): 9 s on 4 vCPUs (AMD EPYC).", "r²SCAN single point with band energies, 4 runs (3 atoms, 7×7×7 k-mesh): from 4 s to 5 s (both of those: bands at 2 k-points) on 4 vCPUs (AMD EPYC), summing to 18 s.", "Together these used 1.8 vCPU-minutes."]}}